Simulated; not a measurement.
{"formula": "Cu5AgAl2", "space_group": "Pbam", "property": "optical response and colour of a metal", "method": {"name": "r²SCAN", "program": "dft", "known_error": "In our tests on 21 metals, its reflectance near 633 nm missed the measured one by 4 percentage points in the median, but by 19 to 28 in copper, TiN and AuAl₂, and in an earlier test by 38 in VN."}, "notes": ["The spectrum is that of independent particles, without local fields or spin–orbit coupling. The free electrons' damping isn't calculated, but taken as 0.1 eV. The transitions between bands are smeared by 0.1 eV, and their lifetimes, which would smooth peaks and dips, are left out.", "A reflectance is a flat surface's at normal incidence, and the colour is that of its mirror reflection in daylight. They and ε are means over polarisations. The film is free-standing and has that mean ε, and the sunlight is AM1.5G. The sphere is far smaller than the wavelength, and a value for a range is a mean over photon energy. The dip is the lowest clear local minimum from 390 to 750 nm, and its place is only rough.", "r²SCAN puts the filled d bands of Cu too high, so any transitions from them begin too low, in a true metal by some tenths of an eV.", "The lowest plasmon is taken as the first energy at which ε₁ rises through zero with an ε₂ under 2, or under 5 if that zero is sharp. The strongest peak of energy loss can lie far higher. Over 8 eV ε₁ often grazes zero, so the plasmon can be many eV wide, and another zero could have counted. Its energy hasn't been tested against measurement."], "values": {"unscreened_plasma_energy_of_free_electrons_eV": 8.47, "least_unscreened_plasma_energy_over_polarisations_eV": 8.29, "polarisation_of_plasmon_and_onset": "none, as they are those of the mean ε", "lowest_plasmon_eV": 13.08, "interband_onset_eV": null, "reflectance_percent": {"450 nm": 52, "550 nm": 43, "633 nm": 80, "650 nm": 86}, "permittivity_at_633_nm": {"ε1": -7.8, "ε2": 2.9}, "dip_in_reflectance": {"wavelength_nm": 560, "reflectance_percent": 42}, "interband_ε2": {"0.5 eV": 35, "0.75 eV": 8.0, "1 eV": 3.3, "1.25 eV": 1.9, "1.5 eV": 1.3, "2 eV": 2.5, "3 eV": 12, "5 eV": 6.4}, "plasmonic_quality_−ε1/ε2_at_633_nm": 2.6, "colour_CIELAB": {"L*": 76, "a*": 18, "b*": -2, "C*": 18}, "sunlight_absorbed_by_an_opaque_piece_percent": 22, "daylight_through_a_10_nm_film_percent": 46, "width_of_hyperbolic_range_eV": 0.0, "absorption_of_a_small_sphere_in_water_um2_per_um3": {"400 to 700 nm": 24, "700 to 1350 nm": 0.86}, "mean_interband_ε2_from_800_to_2500_nm": 6.7}, "structure": {"cell": {"a": 5.284, "b": 10.552, "c": 3.689}, "sites": [["Cu", "2a", 0, 0, 0], ["Cu", "4g", 0.0079, 0.2453, 0], ["Cu", "4h", 0.247, 0.1293, 0.5], ["Ag", "2c", 0, 0.5, 0], ["Al", "4h", 0.2366, 0.8699, 0.5]], "relaxed_in": "r²SCAN", "starting_structure": "a calculated one from the Alexandria database"}, "ground_state": {"method": "r²SCAN", "program": "dft", "energy_above_hull_meV_per_atom": 70, "magnetic_order": "none"}, "notes_on_the_results": {"notes": ["The free electrons' plasma energy is 8.47 eV (8.5 along a, 8.3 along b and 8.6 along c). With the transitions between bands, the lowest plasmon lies at 13.08 eV, where the mean ε₁ rises through zero and ε₂, with the free electrons' part, is 1.6.", "Up to 8 eV, the mean ε₂ of the transitions between bands has a local peak of 12 at 2.7 eV. It is already over 1 at 0.3 eV, the lowest energy that is looked at, so no onset is given. A clear window, in which it stays under 1 just above the plasmon, is looked for only where the plasmon lies under 5 eV.", "At 633 nm, depending on the polarisation, it reflects 75% along a, 85% along b and 80% along c, a contrast of 10 points.", "Between 0.5 and 5 eV, a small sphere of it in water absorbs with its most prominent peak at 2.06 eV, where its cross-section for each volume is 50 μm² per μm³ and ε is −4.4 + 3.3i for the polarisation that absorbs most. By 5 eV that cross-section has risen further, to 78. The sphere's plasmon needs ε₁ near −3.5 and a small ε₂."]}, "run_times": {"this_property": ["r²SCAN single point with independent-particle optics (16 atoms, 288 k-points, 144-point k-mesh for the optics, 189 bands, k·p interpolation between the k-points): 3.7 min on 4 vCPUs (Intel Xeon)."]}}